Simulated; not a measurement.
{"formula": "Nb7Zn6", "space_group": "R-3m", "property": "optical response and colour of a metal", "method": {"name": "r²SCAN", "program": "dft", "known_error": "In our tests on 21 metals, its reflectance near 633 nm missed the measured one by 4 percentage points in the median, but by 19 to 28 in copper, TiN and AuAl₂, and in an earlier test by 38 in VN."}, "notes": ["The spectrum is that of independent particles, without local fields or spin–orbit coupling. The free electrons' damping isn't calculated, but taken as 0.1 eV. The transitions between bands are smeared by 0.1 eV, and their lifetimes, which would smooth peaks and dips, are left out.", "A reflectance is a flat surface's at normal incidence, and the colour is that of its mirror reflection in daylight. They and ε are means over polarisations. The film is free-standing and has that mean ε, and the sunlight is AM1.5G. The sphere is far smaller than the wavelength, and a value for a range is a mean over photon energy.", "The lowest plasmon is taken as the first energy at which ε₁ rises through zero with an ε₂ under 2, or under 5 if that zero is sharp. The strongest peak of energy loss can lie far higher. Over 8 eV ε₁ often grazes zero, so the plasmon can be many eV wide, and another zero could have counted. Its energy hasn't been tested against measurement."], "structure": {"cell": {"a": 5.075, "c": 27.883}, "sites": [["Nb", "3a", 0, 0, 0], ["Nb", "6c", 0, 0, 0.1675], ["Nb", "6c", 0, 0, 0.3487], ["Nb", "6c", 0, 0, 0.4562], ["Zn", "18h", 0.1638, 0.8362, 0.7456]], "relaxed_in": "r²SCAN", "starting_structure": "a calculated one from the Open Quantum Materials Database"}, "values": {"unscreened_plasma_energy_of_free_electrons_eV": 2.2, "least_unscreened_plasma_energy_over_polarisations_eV": 1.87, "polarisation_of_plasmon_and_onset": "across c", "lowest_plasmon_eV": 17.74, "interband_onset_eV": null, "reflectance_percent": {"450 nm": 58, "550 nm": 59, "633 nm": 58, "650 nm": 59}, "permittivity_at_633_nm": {"ε1": 0.25, "ε2": 28}, "interband_ε2": {"0.5 eV": 97, "0.75 eV": 64, "1 eV": 55, "1.25 eV": 45, "1.5 eV": 36, "2 eV": 28, "3 eV": 18, "5 eV": 8.0}, "colour_CIELAB": {"L*": 81, "a*": 0, "b*": 0, "C*": 0}, "sunlight_absorbed_by_an_opaque_piece_percent": 38, "daylight_through_a_10_nm_film_percent": 17, "width_of_hyperbolic_range_eV": 0.0, "absorption_of_a_small_sphere_in_water_um2_per_um3": {"400 to 700 nm": 11, "700 to 1350 nm": 3.6}, "mean_interband_ε2_from_800_to_2500_nm": 57}, "ground_state": {"method": "r²SCAN", "program": "dft", "energy_above_hull_meV_per_atom": 45, "magnetic_order": "none"}, "notes_on_the_results": {"notes": ["The free electrons' plasma energy is 2.20 eV (2.3 across c and 1.9 along c). The plasmon is given for light polarised across c, where the crystal conducts best. That polarisation's ε₁ first rises through zero at 0.21 eV, but with an ε₂ of 147 that is too damped to count as a plasmon. The lowest zero that is sharp, or has little loss, is the plasmon at 17.74 eV.", "Up to 8 eV, the mean ε₂ of the transitions between bands has a local peak of 8.1 at 7.0 eV. For light polarised across c, the ε₂ of the transitions between bands is already over 1 at 0.3 eV, the lowest energy that is looked at, so no onset is given. A clear window, in which it stays under 1 just above the plasmon, is looked for only where the plasmon lies under 5 eV.", "At 633 nm, by axis, ε is 1.2 + 25i across c and −1.6 + 33i along c. Depending on the polarisation, it reflects 56% across c and 62% along c, a contrast of 6 points.", "The absorption of a small sphere of it in water has no strong, clear peak between 0.5 and 5 eV, but rises to 65 μm² per μm³ by 5 eV. The sphere's plasmon needs ε₁ near −3.5 and a small ε₂.", "From 5.79 eV to 6.62 eV, ε₁ is negative for one polarisation and positive for another, and that is the widest of several such stretches. But to count as hyperbolic it has to be larger in size than ε₂ in both, and no such range is 0.05 eV wide. Within that stretch it comes nearest at 6.20 eV, where ε is 0.94 + 7.6i across c and −1.6 + 4.4i along c."]}, "run_times": {"this_property": ["r²SCAN single point with independent-particle optics (13 atoms, 338 k-points, 169-point k-mesh for the optics, 181 bands, k·p interpolation between the k-points): 1.7 min on 4 vCPUs (AMD EPYC)."]}}